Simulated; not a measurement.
{"formula": "Sr5Ge2N6", "space_group": "C2/c", "property": "point defect", "of": {"defect": "interstitial N"}, "method": {"name": "HSE06 supercell at one k-point, with the atoms held where r²SCAN left them after a search in PBEsol, and corrected for its size", "program": "VASP 6.6.1, with our DFT code for the band gap and the permittivities, and pydefect 0.10.1 for the correction", "known_error": "This sort of defect wasn't checked systematically, but donors' levels deeper than 0.1 eV were 0.3 eV from measured ones on average, and anion vacancies' 0.5 eV."}, "notes": ["Charges from +3 to −3 were calculated, in a supercell of 78 atoms whose images lie 10.4 Å apart. There, at one mean-value k-point, away from Γ, VASP relaxed 24 defect structures with PBEsol, and then, with r²SCAN, the best at each charge that the defect held. A relaxation stops, often at its first step in the second functional, once it is predicted to gain under 4 meV more in the first or 8 meV in the second, and that gain is counted. One that runs out of steps may have up to 50 meV left. The size correction (after Kumagai and Oba) uses a static permittivity of 17 to 37 by axis.", "Each charge's spin was chosen at a k-point that splits degenerate levels, and in PBEsol unless another came close there, so a higher one may be the true one. Only its likeliest places were calculated, so a lower one may have been missed. Only the nearest neighbours are listed, so longer bonds may be left out.", "The remaining notes are on the crystal's structure and ground state.", "The gap in r²SCAN is typically 20 to 30% too narrow, by our tests."], "caution": "Some of these results are doubtful; see the notes after them.", "structure": {"cell": {"a": 10.381, "b": 6.556, "c": 13.561, "beta": 100.17}, "sites": [["Sr", "4e", 0, 0.1215, 0.25], ["Sr", "8f", 0.0581, 0.2344, 0.9968], ["Sr", "8f", 0.1553, 0.4122, 0.7155], ["Ge", "8f", 0.223, 0.3746, 0.4239], ["N", "8f", 0.0564, 0.4613, 0.373], ["N", "8f", 0.1484, 0.0435, 0.6483], ["N", "8f", 0.2169, 0.0744, 0.4364]], "relaxed_in": "r²SCAN", "starting_structure": "a calculated one from the Materials Project"}, "values": {"host_band_gap_eV": 2.51, "stable_charges": [3, 2, 1, 0, -1], "further_charges_may_be_stable": true, "transition_levels": [{"charges": "+3/+2", "above_valence_band_eV": 0.2, "below_conduction_band_eV": 2.31}, {"charges": "+2/+1", "above_valence_band_eV": 0.64, "below_conduction_band_eV": 1.87}, {"charges": "+1/0", "above_valence_band_eV": 1.17, "below_conduction_band_eV": 1.34}, {"charges": "0/-1", "above_valence_band_eV": 1.8, "below_conduction_band_eV": 0.7}]}, "ground_state": {"method": "r²SCAN", "program": "our DFT code", "energy_above_hull_meV_per_atom": 0, "magnetic_order": "none"}, "notes_on_the_results": {"notes": ["VASP then ran HSE06 on seven of the defect's structures and on the perfect cell, with the atoms held. Those are the states that were stable in r²SCAN or might become so, and the hybrid hasn't tested any other charge. The valence-band top is the perfect cell's highest level, moved by r²SCAN's step from its k-point to the true top, and the gap of 2.5 eV is HSE06's by our DFT code.", "As the Fermi level rises through the gap, the defect's charge goes from +3 to +2, then +1, then 0, then −1. (+3/+2) lies 0.20 eV above the valence-band top and 2.31 eV below the conduction-band bottom. (+2/+1) lies 0.64 eV above the valence-band top and 1.87 eV below the conduction-band bottom. (+1/0) lies 1.17 eV above the valence-band top and 1.34 eV below the conduction-band bottom. (0/−1) lies 1.80 eV above the valence-band top and 0.70 eV below the conduction-band bottom.", "Counting from the valence-band top, the study from r²SCAN's energies, in the same gap, has (+3/+2) at 0.40 eV; (+2/+1) at 0.68 eV; (+1/0) at 1.22 eV; (0/−1) at 1.79 eV.", "At a charge of −1, it has 1 N at 1.50 Å. At a charge of 0, with one unpaired electron and 86% of the atoms' spin on two N, it has 1 N at 1.38 Å. At a charge of +1, with two unpaired electrons and 76% of the atoms' spin on two N, it has 1 N at 1.29 Å. At a charge of +2, with one unpaired electron and 73% of the atoms' spin on two N, it has 1 N at 1.20 Å. At a charge of +3, it has 1 N at 1.16 Å.", "At a charge of +3, HSE06 leaves a force of 3.2 eV/Å, net of any in the perfect cell, on an atom, so that state might gain up to some tenths of an eV by relaxing.", "That near the valence-band top, and at so high a charge, (+3/+2) may not lie in the gap at all, given the error of the correction for the cell's size. The search stops at a charge of +3, though the defect has more electrons to lose. So a level may be missing where the Fermi level is low.", "HSE06 often makes so wide a gap too narrow, by a few tenths of an eV or, in the widest, by over 2 eV, so levels may lie further from one edge or both than is given, and one just inside the true gap may be missed."]}, "run_times": {"this_property": ["Our DFT code, r²SCAN single point (26 atoms, 24 k-points): 23 s on 4 vCPUs (AMD EPYC).", "Our DFT code, HSE06 single point with band energies (26 atoms, 30 k-points, bands at 3 k-points): 4.0 min on 16 vCPUs (AMD EPYC).", "Our DFT code, r²SCAN single point with band energies (26 atoms, 50 k-points, bands at 4 k-points): 26 s on 16 vCPUs (Intel Xeon).", "Our DFT code, r²SCAN DFPT Γ-point phonons, permittivity and Born charges with their ground state (26 atoms, 32 k-points, further k-points of its own for the field's response): 2.4 min on 16 vCPUs (AMD EPYC).", "Our DFT code, r²SCAN DFPT Γ-point phonons with their ground state (26 atoms, 147 k-points): 4.1 min on 16 vCPUs (AMD EPYC).", "pydefect, finite-size charge corrections, 34 runs: 2 to 3 s each on 4 vCPUs (AMD EPYC), summing to 95 s.", "Its runs, timed or not, include those on the perfect crystal, and the semilocal search for the defect's structures."]}}